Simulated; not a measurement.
{"formula": "Ta4Pt5Ge5", "space_group": "I-4", "property": "electric field gradients and quadrupole couplings", "method": {"name": "r²SCAN", "program": "dft", "known_error": "In our tests on 74 crystals, 83 quadrupole couplings of various elements lay typically 10% from the measured ones, and within 25% four times in five, though small ones can be far off."}, "notes": ["The gradients are for atoms at rest. Vzz is the tensor's principal value of largest size. A coupling is the size of eQVzz/h, for the isotope's tabulated quadrupole moment Q (Stone, IAEA, INDC(NDS)-0833, 2021). A site's number counts its element's sites in the structure's order.", "Spin–orbit coupling is left out, which can move the gradients at and beside Ta and Pt. In our tests it moved some heavy elements' by next to nothing, and Bi's in Bi₂Se₃ by over half.", "The remaining notes are on the crystal's structure and ground state.", "In an intermetallic compound, boride, carbide or silicide of a transition metal, the gap in r²SCAN can be too wide as well as too narrow."], "caution": "Some of these results are doubtful; see the notes after them.", "structure": {"cell": {"a": 9.462, "c": 6.032}, "sites": [["Ta", "8g", 0.0993, 0.2002, 0.25], ["Pt", "2a", 0, 0, 0], ["Pt", "8g", 0.1057, 0.7111, 0.4851], ["Ge", "2c", 0, 0.5, 0.25], ["Ge", "8g", 0.0914, 0.216, 0.754]], "relaxed_in": "r²SCAN", "starting_structure": "a calculated one from the Open Quantum Materials Database"}, "values": {"sites": {"Ta": {"Vzz_1e21_V_per_m2": 3.23, "asymmetry": 0.67, "isotope": "181Ta", "quadrupole_coupling_size_MHz": 248, "highest_NQR_line_MHz": 50.6}, "Pt1": {"Vzz_1e21_V_per_m2": null}, "Pt2": {"Vzz_1e21_V_per_m2": null}, "Ge1": {"Vzz_1e21_V_per_m2": 4.38, "asymmetry": 0.0, "Vzz_axis": "along c", "isotope": "73Ge", "quadrupole_coupling_size_MHz": 20.8, "highest_NQR_line_MHz": 3.46}, "Ge2": {"Vzz_1e21_V_per_m2": -6.9, "asymmetry": 0.16, "Vzz_axis": "at 27° to its shortest bond (to Pt)", "isotope": "73Ge", "quadrupole_coupling_size_MHz": 32.7, "highest_NQR_line_MHz": 5.44}}}, "ground_state": {"method": "r²SCAN", "program": "dft", "energy_above_hull_meV_per_atom": 0, "magnetic_order": "none"}, "notes_on_the_results": {"notes": ["In 10²¹ V/m², Vzz comes out as −2.93 (asymmetry 0.00) at Pt1 and −2.57 (asymmetry 0.64) at Pt2. That isn't given as a value, since it's what is left of large parts that cancel, on which our codes have disagreed.", "By Löwdin's projections, Ge1's p orbital along the axis of Vzz holds 0.99 electrons, and the two across it 1.07 each on average; Ge2's p orbital along the axis of Vzz holds 1.12 electrons, and the two across it 0.99 each on average. These counts move charge from anions to cations, so they compare only between sites with like neighbours, and to about 0.03 electron. In our tests an imbalance of under 0.2 electron followed the gradient poorly."]}, "run_times": {"this_property": ["r²SCAN single point with electric field gradients (14 atoms, 160 k-points): 73 s on 4 vCPUs (Intel Xeon).", "r²SCAN single point (14 atoms, 160 k-points): 1.9 min on 4 vCPUs (Intel Xeon).", "Together these used 12 vCPU-minutes."]}}